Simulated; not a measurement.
{"formula": "ErSb", "space_group": "Pm-3m", "property": "band gap", "method": {"name": "HSE06, without phonons or spin–orbit coupling", "program": "our DFT code", "known_error": "In our tests HSE06 closed several narrow gaps, of up to 0.3 eV, and an optical one of 0.75 eV. A zero can also be false where the real crystal has a lower symmetry."}, "notes": ["The remaining notes are on the crystal's structure and ground state.", "Er is calculated as trivalent, with its 4f electrons held in the core, so their moment and levels are left out. Its PAW file is pslibrary's, regenerated with an added f projector that was set by agreement with VASP.", "The ground state's values with spin–orbit coupling are our DFT code's without it, plus the changes that VASP finds in r²SCAN, since our DFT code can't add it with our PAW files that hold 4f electrons in the core."], "structure": {"cell": {"a": 3.739}, "sites": [["Er", "1a", 0, 0, 0], ["Sb", "1b", 0.5, 0.5, 0.5]], "relaxed_in": "r²SCAN+rVV10", "starting_structure": "a calculated one from the Open Quantum Materials Database"}, "values": {"band_gap_eV": 0.0}, "ground_state": {"method": "r²SCAN+rVV10", "program": "our DFT code", "energy_above_hull_meV_per_atom": 439, "band_gap_eV": 0.0, "band_gap_with_spin_orbit_eV": 0.0, "magnetic_order_without_4f_moments": "none"}, "notes_on_the_results": {"notes": ["The remaining notes are on the crystal's structure and ground state.", "The crystal lies 439 meV per atom above another structure of this formula, a measured one (COD 9008629) in space group Fm-3m."]}, "run_times": {"this_property": ["Our DFT code, HSE06 single point with band energies (2 atoms, 7×7×7 k-mesh, bands at 6 k-points): 55 s on 16 vCPUs (AMD EPYC)."]}}